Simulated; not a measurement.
{"series": "Ir(Me-amd)* (Me-amd is N,N'-dimethylacetamidinate, C4H9N2), on the clean faces of conductors", "what_changes": "the face", "about": "These values are gathered from the members' own records, and the series may have further members that aren't given here. A pair of members is compared in the methods that have both. The methods disagree on it if two put it in opposite orders, each by more than any stated margin, and it's otherwise too close to tell if one is within that margin. Signs are counted likewise. A percentage is null where the mean size is within the margin. Agreement between methods doesn't show that they're right.", "quantities": [{"quantity": "the energy of Ir(solid) + 4 CH4(g) + 2 NH3(g) → Ir(Me-amd)* + 6.5 H2(g), in eV", "methods_and_checks": ["Plane-wave PAW DFT. rev-vdW-DF2 made the structures and vibrations, from starts that learned potentials proposed, and r²SCAN+rVV10, optB88-vdW and RPBE are single points on those structures. optB88-vdW is close kin to rev-vdW-DF2, so their agreement shows little, and RPBE has no dispersion, so it binds large fragments too weakly. A star marks what is adsorbed. Each fragment is alone in its cell on a clean face, where a film that grows is crowded and rough. Energies are electronic, with no zero-point energy unless they say so. Against 9 binding energies of H, O and small molecules on Ru, Rh and Ir, derived from measurements, the mean absolute error was 0.33 eV (29% of the mean size) in rev-vdW-DF2, 0.49 (43%) in r²SCAN+rVV10, 0.33 (29%) in optB88-vdW and 0.29 (25%) in RPBE. In rev-vdW-DF2, all of them were too strong. RPBE's error is mostly that of NH₃ and two alkanes, which it binds too weakly or not at all. In rev-vdW-DF2, 7 differences between them of over 0.2 eV (0.61 on average) were 25% off, and 100% had the right sign. So rev-vdW-DF2 missed our pass mark (0.2 eV and 25%, with differences under 50% off and 85% right in sign). Trends between faces are barely tested. No measured case had a halogen, a precursor or a large ligand, or was on Mo or a compound. In all 26 whole reactions that were checked against tabulated enthalpies (of metal halides, carbonyls and RuO₄), all four methods put the way from the gaseous precursor to the film too far uphill, by a mean 1.6 to 1.9 eV a molecule (47% to 57% of the mean size). Their spread doesn't show this error, and how it's shared among the steps is unknown."], "members": [{"member": "Ir(111)", "rev-vdW-DF2": 4.24, "r²SCAN+rVV10": 4.67, "optB88-vdW": 4.04, "RPBE": 5.8}, {"member": "IrAl(110)", "rev-vdW-DF2": 4.61, "r²SCAN+rVV10": 5.15, "optB88-vdW": 4.38, "RPBE": 6.02}, {"member": "IrSi(011)", "rev-vdW-DF2": 3.29, "r²SCAN+rVV10": 3.67, "optB88-vdW": 3.16, "RPBE": 5.12}], "agreement": {"margin": 0.05, "all methods but RPBE": {"on_each_member's_sign": {"agree": 3, "disagree": 0}, "on_each_pair's_order": {"agree": 3, "disagree": 0}}, "all methods": {"on_each_member's_sign": {"agree": 3, "disagree": 0}, "on_each_pair's_order": {"agree": 3, "disagree": 0}}, "r²SCAN+rVV10 against rev-vdW-DF2": {"on_each_member's_sign": {"agree": 3, "disagree": 0}, "on_each_pair's_order": {"agree": 3, "disagree": 0}, "mean_difference": 0.45, "mean_absolute_difference_as_percent_of_the_mean_size": 11.1, "mean_absolute_difference_in_changes_between_members_as_percent_of_their_mean_size": 12.1}, "optB88-vdW against rev-vdW-DF2": {"on_each_member's_sign": {"agree": 3, "disagree": 0}, "on_each_pair's_order": {"agree": 3, "disagree": 0}, "mean_difference": -0.187, "mean_absolute_difference_as_percent_of_the_mean_size": 4.6, "mean_absolute_difference_in_changes_between_members_as_percent_of_their_mean_size": 7.6}, "RPBE against rev-vdW-DF2": {"on_each_member's_sign": {"agree": 3, "disagree": 0}, "on_each_pair's_order": {"agree": 3, "disagree": 0}, "mean_difference": 1.6, "mean_absolute_difference_as_percent_of_the_mean_size": 39.5, "mean_absolute_difference_in_changes_between_members_as_percent_of_their_mean_size": 31.8}}}]}